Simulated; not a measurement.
{"layers_of": "SiF", "formula": "SiF", "series": "Only the coverage changes.", "face": "NbSi₂(10-12)", "about": "Part of a network of reactions for the thermal atomic layer deposition of NbSi2 on itself. The slab was cut from the crystal at rev-vdW-DF2's lattice (a = 4.810, c = 6.607 Å), and is 7.6 Å thick, with its lowest 52% of atoms held and Si outermost. In rev-vdW-DF2 it had the lowest surface energy, by only 1 to 3%, of 24 endings of 6 low-index faces that aren't polar, each in its smallest cell, at chemical potentials midway between those of the film's equilibria with its two neighbouring solids. In rev-vdW-DF2's tests of this slab with Cl, CO and an adatom, a finer k-mesh than the energies' moved an energy of adsorption by up to 0.006 eV (0.5%), a wider cell (where the site was the same) by 0.01 eV (1.0%), and more held layers by 0.03 eV (2.5%), where the percentages are of those energies' mean size.", "method": "Plane-wave PAW DFT in our DFT code. rev-vdW-DF2 made the structures and vibrations, from starts that learned potentials proposed, and r²SCAN+rVV10, optB88-vdW and RPBE are single points on those structures. optB88-vdW is close kin to rev-vdW-DF2, so their agreement shows little. RPBE has no dispersion, so it binds large fragments too weakly, to the slab and to each other. A star marks what is adsorbed. Energies are electronic, with no zero-point energy unless they say so. PET-MAD ran with D3 dispersion. The slab is Nb27Si60, with its lowest 45 atoms held, in a cell of 1.53 nm² by 25 Å, with a dipole correction. Its k-mesh is 2×2 shifted for structures and 3×3 shifted for energies, which are extrapolated from a Gaussian smearing of 0.2 eV. Each energy had a search for lower electronic states. rev-vdW-DF2's also tested for a magnet, and the other methods have spin only where it found one. Each layer is the lowest that was found with every copy whole and touching the slab, and with no atom of the slab over about 1.8 Å from its site. It has to repeat with the cell, so an order that doesn't fit is missed. Copies may not come within bonding distance, of about 1.25 single bonds, except by metal, Si or B atoms, or as bare P. Nothing here tests a layer against breaking up, or against a compound of the film.", "known_errors": ["Against 9 binding energies of H, O and small molecules on Ru, Rh and Ir, derived from measurements, the mean absolute error was 0.33 eV (29% of the mean size) in rev-vdW-DF2, 0.49 (43%) in r²SCAN+rVV10, 0.33 (29%) in optB88-vdW and 0.29 (25%) in RPBE. In rev-vdW-DF2, all of them were too strong. RPBE's error is mostly that of NH₃ and two alkanes, which it binds too weakly or not at all. In rev-vdW-DF2, 7 differences between them of over 0.2 eV (0.61 on average) were 25% off, and 100% had the right sign. So rev-vdW-DF2 missed our pass mark (0.2 eV and 25%, with differences under 50% off and 85% right in sign). Trends between faces are barely tested. No measured case had a halogen, a precursor or a large ligand, or was on Mo or a compound.", "Against the 7 densest layers seen in vacuum on Ru and Rh, the mean absolute error was 0.10 of a layer (17% of the mean size) in rev-vdW-DF2, 0.14 (23%) in r²SCAN+rVV10, 0.10 (17%) in optB88-vdW and 0.08 (14%) in RPBE. Ours end where one more molecule binds by under 30 kT, partly at assumed temperatures, and Cl's and Br's were 56% and 31% too dense in rev-vdW-DF2, though slow sticking may limit the measured ones. Against 2 measured falls of binding with coverage on Ru, the mean absolute error was 0.18 eV (41% of the mean size) in rev-vdW-DF2, 0.15 (34%) in r²SCAN+rVV10, 0.18 (40%) in optB88-vdW and 0.07 (16%) in RPBE. So rev-vdW-DF2 met our pass mark (20% in the layers, and 0.2 eV and 50% in the falls). No measured case was of a large ligand, or on Mo or a compound.", "For 42 random fragments and faces, a search twice as long from another seed differed by 0.010 eV a copy on average over 216 counts (4% of their mean change with coverage), and 0.24 at worst, where no atom of the slab had moved by over 0.8 Å. Where one had, it was 0.037 eV a copy on average over 69 counts (11% of their mean change with coverage), and 0.23 at worst.", "In 54 random cases with no spin in the narrower cells, VASP's r²SCAN+rVV10 gave the changes in a copy's mean energy with coverage within 0.011 eV of this program's on average (2.4% of their mean size), and 0.05 eV at worst."], "search": "At each count the learned potential PET-MAD began 80 to 144 relaxations, of ordered and random arrangements and of changes to the lowest. Another learned potential also ranked the lowest, with short anneals. DFT relaxed up to 4 of each count, and a lower one may exist.", "reaction": "HF(g) + SiH4(g) → SiF* + 2.5 H2(g)", "how_to_read": "A further copy's energy is the mean for those added since the row before. Structures have z from the clean slab's highest atom. Only the last listed copy vibrates, with everything else still, and it needn't be a typical one.", "clean_face_in_rev-vdW-DF2": {"sides_Å": [[14.34, 0.0], [-4.66, 10.7]], "repeats_of_its_smallest_cell": 3, "work_function_eV": 4.98, "highest_atoms_Å": "Si 5.95 6.00 -2.35; Si 2.73 2.43 -2.35; Si 9.18 9.56 -2.35; Si 8.94 4.89 -1.90; Si 5.71 1.33 -1.90; Si -2.18 8.46 -1.90; Si 10.46 1.90 -1.39; Si 2.58 9.04 -1.39; Si -0.65 5.47 -1.39; Nb 6.76 8.52 -1.57; Nb 3.54 4.95 -1.57; Nb 0.31 1.38 -1.57; Nb 6.58 3.77 -1.20; Nb 3.36 0.20 -1.20; Nb 9.81 7.34 -1.20; Nb 7.97 0.89 -0.74; Nb 0.08 8.02 -0.74; Nb 11.19 4.45 -0.74; Si 12.27 0.23 -0.66; Si 4.38 7.36 -0.66; Si 1.15 3.80 -0.66; Si 7.43 6.20 -0.40; Si 4.20 2.64 -0.40; Si -3.68 9.77 -0.40; Si 4.93 9.74 -0.03; Si 1.70 6.17 -0.03; Si 12.81 2.60 -0.03; Si 8.92 3.30 0.00; Si 1.03 10.43 0.00; Si -2.19 6.86 0.00"}, "layers": [{"copies": 1, "per_nm²": 0.7, "each_further_copy_eV": {"rev-vdW-DF2": -1.89, "r²SCAN+rVV10": -1.92, "optB88-vdW": -1.78, "RPBE": -1.48, "range": "0.44 eV, 25% of their mean size (0.14 eV without RPBE)", "signs": "agree"}, "in_rev-vdW-DF2": {"copies_by_their_bonds": {"Si to 2 Nb and 3 Si": 1}, "bonds_to_the_slab_Å": {"Si–Nb": "2.67 to 2.74", "Si–Si": "2.40 to 2.90"}, "mean_bader_charge_e": -0.22, "work_function_eV": 5.05, "largest_move_of_a_slab_atom_Å": 0.09, "the_last_copy's_wavenumbers_cm-1": "97 116 188 203 286 824", "structure_Å": "F 9.40 5.73 2.44; Si 9.33 5.51 0.84"}}, {"copies": 3, "per_nm²": 2.0, "each_further_copy_eV": {"rev-vdW-DF2": -1.93, "r²SCAN+rVV10": -2.01, "optB88-vdW": -1.83, "RPBE": -1.45, "range": "0.56 eV, 31% of their mean size (0.18 eV without RPBE)", "signs": "agree"}, "mean_of_all_copies_eV": {"rev-vdW-DF2": -1.92, "r²SCAN+rVV10": -1.98, "optB88-vdW": -1.81, "RPBE": -1.46}, "in_rev-vdW-DF2": {"copies_by_their_bonds": {"Si to 2 Nb and 3 Si": 3}, "bonds_to_the_slab_Å": {"Si–Nb": "2.65 to 2.73", "Si–Si": "2.36 to 2.93"}, "to_the_nearest_other_copy_Å": "4.72", "mean_bader_charge_e": -0.25, "work_function_eV": 5.3, "largest_move_of_a_slab_atom_Å": 0.14, "the_last_copy's_wavenumbers_cm-1": "111 124 209 229 295 819", "structure_Å": "F 5.01 5.42 1.96; Si 5.39 5.57 0.39; F 1.78 1.85 1.96; Si 2.16 2.00 0.39; F 8.24 8.98 1.96; Si 8.62 9.13 0.39"}}, {"copies": 6, "per_nm²": 3.9, "each_further_copy_eV": {"rev-vdW-DF2": -1.8, "r²SCAN+rVV10": -1.82, "optB88-vdW": -1.71, "RPBE": -1.36, "range": "0.46 eV, 28% of their mean size (0.11 eV without RPBE)", "signs": "agree"}, "mean_of_all_copies_eV": {"rev-vdW-DF2": -1.86, "r²SCAN+rVV10": -1.9, "optB88-vdW": -1.76, "RPBE": -1.41}, "in_rev-vdW-DF2": {"copies_by_their_bonds": {"Si to 2 Nb and 2 Si": 6}, "bonds_to_the_slab_Å": {"Si–Nb": "2.64 to 2.78", "Si–Si": "2.40 to 2.45"}, "to_the_nearest_other_copy_Å": "3.45 to 3.46", "mean_bader_charge_e": -0.23, "work_function_eV": 5.58, "largest_move_of_a_slab_atom_Å": 0.14, "the_last_copy's_wavenumbers_cm-1": "115 121 214 221 260 827", "structure_Å": "F -1.57 9.35 2.46; Si -1.80 9.06 0.89; F 9.54 5.78 2.46; Si 9.32 5.49 0.89; F 6.31 2.21 2.46; Si 6.09 1.93 0.89; F 1.63 1.75 2.02; Si 1.98 1.87 0.45; F 8.08 8.88 2.02; Si 8.43 9.00 0.45; F 4.86 5.32 2.02; Si 5.20 5.43 0.45"}}, {"copies": 9, "per_nm²": 5.9, "mean_of_all_copies_eV": {"rev-vdW-DF2": -1.69, "r²SCAN+rVV10": -1.73, "optB88-vdW": -1.6, "RPBE": -1.24}, "in_rev-vdW-DF2": {"copies_by_their_bonds": {"Si to 2 Nb and 2 Si": 6, "Si to 1 Nb and 2 Si": 1, "Si to 1 Nb and 3 Si": 1, "Si to 2 Nb and 4 Si": 1}, "bonds_to_the_slab_Å": {"Si–Nb": "2.62 to 2.98", "Si–Si": "2.36 to 2.87"}, "to_the_nearest_other_copy_Å": "2.35 to 3.46", "contacts_of_bonding_length_between_copies": {"Si–Si": 1}, "mean_bader_charge_e": -0.17, "work_function_eV": 5.94, "largest_move_of_a_slab_atom_Å": 0.88, "the_last_copy_is_bonded": "Si to 2 Nb and 4 Si", "the_last_copy's_wavenumbers_cm-1": "111 132 155 216 230 804", "structure_Å": "F 8.12 8.87 2.06; Si 8.46 8.97 0.49; F 1.64 1.61 2.07; Si 2.06 1.76 0.52; F 9.03 0.96 2.96; Si 9.45 1.20 1.42; F 12.39 2.04 2.48; Si 11.60 2.08 1.05; F -1.55 9.38 2.49; Si -1.79 9.12 0.92; F 6.39 2.43 2.52; Si 6.14 2.09 0.97; F 4.87 5.31 2.04; Si 5.25 5.40 0.47; F 9.61 5.79 2.56; Si 9.37 5.48 0.99; F 2.77 8.77 2.19; Si 2.65 8.99 0.58"}}, {"copies": 12, "per_nm²": 7.8, "mean_of_all_copies_eV": {"rev-vdW-DF2": -1.61, "r²SCAN+rVV10": -1.64, "optB88-vdW": -1.54, "RPBE": -1.14}, "in_rev-vdW-DF2": {"copies_by_their_bonds": {"Si to 2 Nb and 3 Si": 3, "Si to 2 Nb and 2 Si": 3, "Si to 1 Nb and 2 Si": 3, "Si to 2 Si": 3}, "bonds_to_the_slab_Å": {"Si–Nb": "2.60 to 2.76", "Si–Si": "2.36 to 2.87"}, "to_the_nearest_other_copy_Å": "2.35 to 2.92", "contacts_of_bonding_length_between_copies": {"Si–Si": 3}, "mean_bader_charge_e": -0.13, "work_function_eV": 6.09, "largest_move_of_a_slab_atom_Å": 0.33, "the_last_copy_is_bonded": "Si to 2 Si", "the_last_copy's_wavenumbers_cm-1": "117 131 190 241 381 836", "structure_Å": "F 1.60 1.51 2.03; Si 1.95 1.63 0.46; F 8.06 8.64 2.03; Si 8.41 8.76 0.46; F 4.83 5.08 2.03; Si 5.18 5.20 0.46; F -1.65 9.44 2.49; Si -1.84 9.12 0.92; F 9.46 5.87 2.49; Si 9.27 5.55 0.92; F 6.24 2.30 2.49; Si 6.04 1.98 0.92; F 8.79 0.96 2.97; Si 9.34 1.30 1.49; F 0.90 8.10 2.97; Si 1.45 8.43 1.49; F -2.32 4.53 2.97; Si -1.78 4.86 1.49; F 12.35 0.72 2.79; Si 11.69 1.30 1.43; F 4.46 7.86 2.78; Si 3.80 8.43 1.43; F 1.24 4.29 2.79; Si 0.57 4.86 1.44"}}, {"copies": 15, "per_nm²": 9.8, "each_further_copy_eV": {"rev-vdW-DF2": -0.76, "r²SCAN+rVV10": -0.84, "optB88-vdW": -0.68, "RPBE": -0.16, "range": "0.68 eV, 111% of their mean size (0.16 eV without RPBE)", "signs": "agree"}, "mean_of_all_copies_eV": {"rev-vdW-DF2": -1.44, "r²SCAN+rVV10": -1.48, "optB88-vdW": -1.37, "RPBE": -0.94}, "in_rev-vdW-DF2": {"copies_by_their_bonds": {"Si to 2 Nb and 3 Si": 4, "Si to 1 Nb and 2 Si": 4, "Si to 2 Si": 3, "Si to 2 Nb and 2 Si": 2, "Si to 1 Si": 1, "Si to 1 Nb and 1 Si": 1}, "bonds_to_the_slab_Å": {"Si–Nb": "2.53 to 2.77", "Si–Si": "2.34 to 2.92"}, "to_the_nearest_other_copy_Å": "2.34 to 2.82", "contacts_of_bonding_length_between_copies": {"Si–Si": 9}, "mean_bader_charge_e": -0.11, "work_function_eV": 6.18, "largest_move_of_a_slab_atom_Å": 0.49, "the_last_copy_is_bonded": "Si to 1 Nb and 1 Si", "the_last_copy's_wavenumbers_cm-1": "139 177 189 247 380 751", "structure_Å": "F 1.58 1.47 2.04; Si 1.96 1.66 0.49; F 7.67 8.57 2.01; Si 8.17 8.77 0.49; F 4.28 5.01 2.02; Si 4.88 5.22 0.53; F -1.16 9.97 2.47; Si -1.48 9.49 0.95; F 10.29 8.48 2.81; Si 10.77 8.28 1.30; F 6.11 2.12 2.42; Si 5.98 1.86 0.83; F 8.71 0.97 3.01; Si 9.26 1.27 1.52; F 1.84 9.77 3.70; Si 1.74 9.05 2.26; F -2.29 4.30 2.93; Si -1.75 4.66 1.44; F 12.26 0.59 2.85; Si 11.60 1.17 1.50; F 4.71 7.70 2.75; Si 3.91 8.40 1.54; F 1.24 4.08 2.84; Si 0.65 4.91 1.60; F 9.82 5.82 2.53; Si 9.58 5.59 0.94; F 7.00 4.76 2.84; Si 7.28 4.72 1.26; F -0.87 7.26 3.04; Si 0.30 7.25 1.89"}}, {"copies": 18, "per_nm²": 11.7, "mean_of_all_copies_eV": {"rev-vdW-DF2": -1.29, "r²SCAN+rVV10": -1.31, "optB88-vdW": -1.24, "RPBE": -0.76}, "in_rev-vdW-DF2": {"copies_by_their_bonds": {"Si to 1 Nb and 2 Si": 4, "Si to 1 Si": 3, "Si to 2 Nb and 1 Si": 2, "Si to 2 Si": 2, "Si to 1 Nb and 3 Si": 2, "Si to 2 Nb and 2 Si": 2, "Si to 1 Nb and 1 Si": 1, "Si to 2 Nb and 3 Si": 1, "no bond to the slab": 1}, "bonds_to_the_slab_Å": {"Si–Nb": "2.55 to 3.29", "Si–Si": "2.33 to 2.87"}, "to_the_nearest_other_copy_Å": "1.77 to 2.54", "contacts_of_bonding_length_between_copies": {"Si–Si": 16, "F–Si": 1}, "mean_bader_charge_e": -0.06, "work_function_eV": 6.46, "largest_move_of_a_slab_atom_Å": 0.83, "the_last_copy_is_bonded": "Si to 1 Nb and 2 Si", "the_last_copy's_wavenumbers_cm-1": "134 166 202 227 341 776", "structure_Å": "F 8.94 5.42 2.23; Si 10.21 5.82 1.29; F 9.80 8.48 2.83; Si 9.33 8.36 1.31; F 11.19 3.46 2.97; Si 11.04 2.88 1.46; F 0.49 4.16 3.28; Si -0.12 4.64 1.88; F 0.44 10.26 4.03; Si 0.09 10.73 2.53; F 14.62 0.73 2.54; Si 13.79 0.64 1.15; F 7.68 8.28 1.92; Si 6.18 7.80 0.81; F 2.07 2.38 1.83; Si 2.34 2.17 0.24; F 6.29 4.91 2.40; Si 5.74 5.15 0.88; F 3.10 4.83 2.70; Si 3.48 5.81 1.46; F 4.69 7.81 3.82; Si 4.38 7.85 2.25; F 8.46 2.62 2.72; Si 7.46 2.10 1.54; F 3.23 10.67 2.97; Si 3.22 9.81 1.54; F 11.33 0.26 3.43; Si 11.48 0.58 1.86; F 4.90 3.04 3.63; Si 5.22 2.24 2.28; F -1.75 6.72 3.70; Si -2.05 6.02 2.28; F -2.27 8.83 2.23; Si -1.23 9.47 1.14; F 1.04 7.70 2.91; Si 1.16 8.55 1.52"}}, {"copies": 19, "per_nm²": 12.4, "mean_of_all_copies_eV": {"rev-vdW-DF2": -1.22, "r²SCAN+rVV10": -1.25, "optB88-vdW": -1.16, "RPBE": -0.68}, "in_rev-vdW-DF2": {"copies_by_their_bonds": {"Si to 1 Si": 6, "Si to 2 Nb and 1 Si": 4, "Si to 2 Nb and 2 Si": 2, "Si to 1 Nb and 2 Si": 2, "Si to 1 Nb and 3 Si": 2, "Si to 1 Nb and 1 Si": 1, "Si to 2 Si": 1, "Si to 1 Nb and 4 Si": 1}, "bonds_to_the_slab_Å": {"Si–Nb": "2.56 to 2.81", "Si–Si": "2.29 to 2.88"}, "to_the_nearest_other_copy_Å": "1.73 to 2.54", "contacts_of_bonding_length_between_copies": {"Si–Si": 16, "F–Si": 1}, "mean_bader_charge_e": -0.07, "work_function_eV": 6.47, "largest_move_of_a_slab_atom_Å": 0.96, "the_last_copy_is_bonded": "Si to 1 Si", "the_last_copy's_wavenumbers_cm-1": "127 183 236 335 378 805", "structure_Å": "F 4.53 2.94 3.54; Si 4.89 2.20 2.16; F -2.70 8.75 2.24; Si -1.11 9.39 1.07; F 13.49 2.10 3.80; Si 12.99 1.51 2.39; F 0.60 10.02 3.90; Si 0.10 10.62 2.51; F 5.31 4.92 2.14; Si 5.43 5.42 0.59; F 8.69 8.26 2.22; Si 8.72 8.82 0.67; F 7.90 2.94 2.58; Si 7.05 2.43 1.26; F 0.75 7.06 2.95; Si -0.31 6.99 1.72; F 10.42 3.90 3.11; Si 10.46 3.20 1.65; F 3.03 10.83 2.95; Si 3.09 10.18 1.46; F 10.14 0.60 3.78; Si 10.79 0.91 2.34; F -2.76 7.02 4.14; Si -2.56 7.05 2.56; F 3.44 7.56 3.42; Si 3.44 7.87 1.85; F 8.70 5.64 2.03; Si 10.08 6.07 1.22; F 6.34 7.90 2.62; Si 5.75 7.83 1.11; F 2.05 2.14 2.08; Si 1.77 1.18 0.74; F 2.54 4.61 2.40; Si 2.54 4.40 0.81; F -1.23 4.32 2.68; Si -1.03 4.82 1.13; F 0.51 -0.50 3.46; Si 0.22 -0.10 1.92"}}, {"copies": 20, "per_nm²": 13.0, "mean_of_all_copies_eV": {"rev-vdW-DF2": -1.19, "r²SCAN+rVV10": -1.23, "optB88-vdW": -1.13, "RPBE": -0.64}, "in_rev-vdW-DF2": {"copies_by_their_bonds": {"Si to 1 Si": 6, "Si to 1 Nb and 1 Si": 4, "Si to 1 Nb and 2 Si": 3, "Si to 2 Nb and 1 Si": 2, "Si to 2 Nb and 3 Si": 2, "Si to 3 Si": 1, "Si to 2 Nb and 2 Si": 1, "Si to 1 Nb and 4 Si": 1}, "bonds_to_the_slab_Å": {"Si–Nb": "2.48 to 2.86", "Si–Si": "2.30 to 2.91"}, "to_the_nearest_other_copy_Å": "1.71 to 2.65", "contacts_of_bonding_length_between_copies": {"Si–Si": 21, "F–Si": 2}, "mean_bader_charge_e": -0.07, "work_function_eV": 6.37, "largest_move_of_a_slab_atom_Å": 0.96, "the_last_copy_is_bonded": "Si to 1 Nb and 2 Si", "the_last_copy's_wavenumbers_cm-1": "151 197 234 281 300 780", "structure_Å": "F 10.54 0.35 3.74; Si 10.97 0.80 2.25; F 3.42 10.60 2.94; Si 3.25 10.29 1.38; F 3.14 5.06 2.27; Si 4.08 4.52 1.05; F 10.26 9.68 3.13; Si 9.63 10.29 1.75; F 8.89 5.77 2.24; Si 10.02 6.33 1.23; F 13.57 2.07 3.74; Si 13.18 1.53 2.28; F 7.93 2.55 2.65; Si 7.01 2.41 1.28; F 0.26 7.04 3.33; Si -0.44 7.12 1.88; F 5.51 -0.25 3.68; Si 4.81 0.37 2.38; F -2.83 7.51 4.11; Si -2.73 7.52 2.52; F 0.89 4.05 2.87; Si 0.40 4.61 1.46; F 10.11 3.72 3.18; Si 10.27 3.01 1.75; F -1.34 10.26 2.55; Si -1.76 9.07 0.98; F 4.79 3.15 3.92; Si 4.92 2.67 2.39; F -1.93 4.66 3.21; Si -1.99 5.18 1.67; F 1.85 1.70 2.00; Si 2.01 1.68 0.38; F 2.56 7.56 2.56; Si 2.41 8.16 1.07; F 6.67 5.02 2.84; Si 6.24 5.27 1.31; F 7.60 8.02 2.07; Si 8.39 8.68 0.66; F 5.18 8.26 2.33; Si 5.88 7.61 1.00"}}], "denser_layers": "With 21 copies DFT's relaxations left no such layer: a copy broke up (5 starts); a copy rose out of contact with the slab (2 starts). So the last row is where the search ended, and a real layer may saturate before or after it.", "unevenness": "In rev-vdW-DF2 these counts lie above patches of a thinner and a denser layer: 19 (0.33 eV a cell). Either the copies gather into islands, or the denser layer rebuilds the face, or the cell or the search missed a lower arrangement.", "lower_structures": ["In rev-vdW-DF2, with 18 in the cell, a start in which a copy broke up ended 0.42 eV a cell lower, so that layer is at best metastable.", "In rev-vdW-DF2, with 19 in the cell, a start in which a copy broke up ended 1.72 eV a cell lower, so that layer is at best metastable.", "In rev-vdW-DF2, with 20 in the cell, a start in which a copy broke up ended 0.54 eV a cell lower, so that layer is at best metastable."], "whether_the_methods_agree_on_further_copies": {"margin_eV": 0.05, "on_each_member's_sign": {"agree": 4, "disagree": 0}, "on_each_pair's_order": {"agree": 5, "disagree": 0, "too_close_to_tell": 1}}, "doubts": ["Some of these results are doubtful; see the notes after them."], "notes_on_the_results": {"doubts": ["With 9, 18, 19, 20 in the cell, atoms of the slab move by up to 1.0 Å, which the listed structures don't show. So those energies include a lifting of atoms or a rebuilding of the face, which wasn't searched for itself. They can lie several eV a cell above the lowest, so no further copy's energy is listed between such a row and the next."]}, "run_times": ["a search for a fragment's layers with the learned potential PET-MAD (135 atoms): 3,400 s on 16 vCPUs (AMD EPYC).", "anneals by molecular dynamics, and relaxations with a learned potential, and not DFT, 10 runs (89 to 129 atoms): 97 to 165 s each on one shared H100.", "relaxations with a learned potential, and not DFT, 10 runs (89 to 129 atoms): 1 to 4 s each on one shared H100.", "rev-vdW-DF2 relaxation of a slab in our DFT code, 41 runs (87 to 129 atoms): 33 to 352 s each on 16 vCPUs (AMD EPYC).", "rev-vdW-DF2 single point on a slab in our DFT code, with a search for lower electronic states, 11 runs (87 to 127 atoms): 16 to 326 s each on 16 vCPUs (AMD EPYC).", "r²SCAN+rVV10 single point on a slab in our DFT code, with a search for lower electronic states, 10 runs (87 to 127 atoms): 89 to 192 s each on 16 vCPUs (AMD EPYC).", "optB88-vdW single point on a slab in our DFT code, with a search for lower electronic states, 10 runs (87 to 127 atoms): 34 to 58 s each on 16 vCPUs (AMD EPYC).", "RPBE single point on a slab in our DFT code, with a search for lower electronic states, 10 runs (87 to 127 atoms): 24 to 53 s each on 16 vCPUs (AMD EPYC).", "rev-vdW-DF2 force constants of an adsorbate by finite differences in our DFT code, 9 runs (89 to 127 atoms): 126 to 182 s each on 16 vCPUs (AMD EPYC)."]}